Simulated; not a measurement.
{"formula": "BaCa2Ag2", "space_group": "Cmc2_1", "property": "optical response and colour of a metal", "method": {"name": "r²SCAN", "program": "dft", "known_error": "In our tests on 21 metals, its reflectance near 633 nm missed the measured one by 4 percentage points in the median, but by 19 to 28 in copper, TiN and AuAl₂, and in an earlier test by 38 in VN."}, "notes": ["The spectrum is that of independent particles, without local fields or spin–orbit coupling. The free electrons' damping isn't calculated, but taken as 0.1 eV. The transitions between bands are smeared by 0.1 eV, and their lifetimes, which would smooth peaks and dips, are left out.", "A reflectance is a flat surface's at normal incidence, and the colour is that of its mirror reflection in daylight. They and ε are means over polarisations. The film is free-standing and has that mean ε, and the sunlight is AM1.5G. The sphere is far smaller than the wavelength, and a value for a range is a mean over photon energy.", "r²SCAN puts the filled d bands of Ag too high, so any transitions from them begin too low, in a true metal by some tenths of an eV.", "The lowest plasmon is taken as the first energy at which ε₁ rises through zero with an ε₂ under 2, or under 5 if that zero is sharp. The strongest peak of energy loss can lie far higher. Over 8 eV ε₁ often grazes zero, so the plasmon can be many eV wide, and another zero could have counted. Its energy hasn't been tested against measurement."], "structure": {"cell": {"a": 4.518, "b": 15.14, "c": 9.869}, "sites": [["Ba", "4a", 0, 0.0911, 0], ["Ca", "4a", 0, 0.187, 0.3764], ["Ca", "4a", 0, 0.3852, 0.1467], ["Ag", "4a", 0, 0.2611, 0.6769], ["Ag", "4a", 0, 0.4403, 0.814]], "relaxed_in": "r²SCAN", "starting_structure": "a calculated one from the Alexandria database"}, "values": {"unscreened_plasma_energy_of_free_electrons_eV": 2.51, "least_unscreened_plasma_energy_over_polarisations_eV": 2.28, "polarisation_of_plasmon_and_onset": "along b", "lowest_plasmon_eV": 8.33, "interband_onset_eV": null, "reflectance_percent": {"450 nm": 52, "550 nm": 59, "633 nm": 74, "650 nm": 75}, "permittivity_at_633_nm": {"ε1": -9.0, "ε2": 5.3}, "interband_ε2": {"0.5 eV": 89, "0.75 eV": 55, "1 eV": 32, "1.25 eV": 18, "1.5 eV": 16, "2 eV": 4.9, "3 eV": 3.2, "5 eV": 2.9}, "plasmonic_quality_−ε1/ε2_at_633_nm": 1.7, "colour_CIELAB": {"L*": 83, "a*": 7, "b*": 9, "C*": 11}, "sunlight_absorbed_by_an_opaque_piece_percent": 32, "daylight_through_a_10_nm_film_percent": 57, "width_of_hyperbolic_range_eV": 0.0, "absorption_of_a_small_sphere_in_water_um2_per_um3": {"400 to 700 nm": 53, "700 to 1350 nm": 5.6}, "mean_interband_ε2_from_800_to_2500_nm": 37}, "ground_state": {"method": "r²SCAN", "program": "dft", "energy_above_hull_meV_per_atom": 56, "magnetic_order": "none"}, "notes_on_the_results": {"notes": ["The free electrons' plasma energy is 2.51 eV (2.3 along a, 2.6 along b and 2.6 along c). The plasmon is given for light polarised along b, where the crystal conducts best. That polarisation's ε₁ first rises through zero at 4.42 eV, but with an ε₂ of 2.2 that is too damped to count as a plasmon. With such a loss a zero counts only if its width is under a fifth of its energy, and this one's width is 2.20 eV. The lowest zero that is sharp, or has little loss, is the plasmon at 8.33 eV. By axis, the lowest plasmons are: none under 8 eV (a zero at 0.16 eV is too damped) along a, none under 8 eV (a zero at 4.42 eV is too damped) along b and 4.47 eV along c.", "Up to 8 eV, the mean ε₂ of the transitions between bands has a local peak of 3.5 at 5.3 eV. For light polarised along b, the ε₂ of the transitions between bands is already over 1 at 0.3 eV, the lowest energy that is looked at, so no onset is given. A clear window, in which it stays under 1 just above the plasmon, is looked for only where the plasmon lies under 5 eV.", "At 633 nm, depending on the polarisation, it reflects 76% along a, 72% along b and 75% along c, a contrast of 3 points by the unrounded values.", "Between 0.5 and 5 eV, a small sphere of it in water absorbs with its most prominent peak at 3.04 eV, where its cross-section for each volume is 97 μm² per μm³ and ε is −3.1 + 3.1i for the polarisation that absorbs most. The sphere's plasmon needs ε₁ near −3.5 and a small ε₂.", "From 4.04 eV to 4.19 eV, ε₁ is negative for one polarisation and positive for another, and that is the widest of several such stretches. But to count as hyperbolic it has to be larger in size than ε₂ in both, and no such range is 0.05 eV wide. Within that stretch it comes nearest at 4.12 eV, where ε is 0.07 + 3.1i along a, −0.45 + 2.2i along b and −0.75 + 2.5i along c."]}, "run_times": {"this_property": ["r²SCAN single point with independent-particle optics (10 atoms, 240 k-points, 120-point k-mesh for the optics, 190 bands, k·p interpolation between the k-points): 3.6 min on 4 vCPUs (AMD EPYC)."]}}